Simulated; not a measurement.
{"formula": "ThPt", "space_group": "Cmcm", "property": "electron–phonon coupling and superconductivity", "method": {"name": "Harmonic phonons and their coupling to the electrons by linear response in PBEsol, with spin–orbit coupling, and then the isotropic Eliashberg equations, with an assumed μ* of 0.13, the conventional value (arXiv:cond-mat/9604124), which we take at the phonons' root mean square energy", "program": "dft", "known_error": "In our tests on 11 heavy superconductors it gave 0.4 to 3.4 times the measured transition temperatures, and typically 0.8 times."}, "notes": ["The mesh of phonons stands for a supercell 11 Å wide. The electrons' smearing of 0.4 eV, with which the phonons were calculated, can hide a weak charge-density wave. For the sums over the Fermi surface, the phonons and their coupling were interpolated onto a much denser mesh.", "A transition temperature of zero means that none was found down to 0.1 K.", "It's in PBEsol since we don't run r²SCAN's linear response with spin–orbit coupling."], "caution": "Some of these results are doubtful; see the notes after them.", "values": {"electron_phonon_coupling_lambda": 0.35, "lambda_by_the_element_that_moves": {"Th": 0.18, "Pt": 0.18}, "three_lowest_branches_share_of_lambda_percent": 50, "most_strongly_coupled_share_of_the_zone_that_gives_half_of_lambda_percent": 42, "superconducting_temperature_K": 0.0, "superconducting_temperature_at_other_mu_star_K": {"0.10": 0.16, "0.16": 0}, "superconducting_temperature_anisotropic_K": 0.0, "sommerfeld_coefficient_with_phonon_enhancement_mJ_per_K2_per_mol_of_formula_units": 4.2, "states_of_both_spins_at_fermi_level_per_eV_per_atom": 0.66, "plasma_energy_eV": 4.6, "root_mean_square_fermi_speed_1e6_m_per_s": 0.55, "coupling_weighted_logarithmic_mean_phonon_energy_meV": 8.0, "coupling_weighted_root_mean_square_phonon_energy_meV": 9.6, "lambda_times_mean_square_phonon_energy_meV2": 33, "phonon_energy_below_which_half_of_lambda_lies_meV": 8.7, "highest_phonon_energy_meV": 17}, "measured": ["Measured: superconducting temperature 0.44 K (B_f)."], "structure": {"cell": {"a": 3.934, "b": 11.284, "c": 4.446}, "sites": [["Th", "4c", 0, 0.136, 0.25], ["Pt", "4c", 0, 0.4037, 0.25]], "relaxed_in": "r²SCAN", "starting_structure": "a calculated one from the Materials Project"}, "ground_state": {"method": "r²SCAN", "program": "dft", "energy_above_hull_meV_per_atom": 0, "magnetic_order": "none"}, "notes_on_the_results": {"notes": ["The values aren't for the structure given, but for the one to which it relaxes again in PBEsol without spin–orbit coupling, where its volume is 3.2% smaller.", "With an eighth of the points on the mesh for the Fermi surface, λ comes out within 1%. The full mesh's density of states is within 3% of the converged one. The phonons' own mesh wasn't refined. The phonons were calculated directly at none of the wavevectors that would double the primitive cell, so an instability there could be missed."]}, "run_times": {"this_property": ["PBEsol single point (4 atoms, 100 k-points): 4 s on 4 vCPUs (Intel Xeon).", "PBEsol relaxation (4 atoms, 420 k-points, 6 steps): 16 s on 4 vCPUs (Intel Xeon).", "PBEsol relaxation (4 atoms, 2,160 k-points, 6 steps): 18 s on 16 vCPUs (Intel Xeon).", "PBEsol+SOC DFPT electron–phonon coupling with its ground state, Boltzmann resistivity and Eliashberg equations (4 atoms, 405 k-points, 15-point q-mesh, 7,680-point fine k- and q-mesh): 96 min on 60 vCPUs (Intel Xeon).", "Together these used 97 vCPU-hours."]}}